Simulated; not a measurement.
{"formula": "InAlN2", "space_group": "Pmc2_1", "property": "relaxed structure and formation energy", "method": {"name": "r²SCAN", "program": "dft", "known_error": "On compounds other than oxides and halides in our tests, it missed measured formation enthalpies by 0.06 eV per atom and volumes by 1.6% on average. Its competing phases and elements may have used one too. Put on one zero, their energies agreed within 0.13 meV per atom in nine of ten, but about one magnetic run in fifty ended in another state."}, "notes": ["A learned potential took the relaxation's first steps, and DFT finished it. No distortion of lower symmetry was looked for, except any that an order of spins or orbitals brings, so the crystal may be unstable against one.", "The hull is built from a list of measured and predicted phases of these elements, in the same method. Most of those were relaxed by a learned potential and then loosely by DFT, which in a few left the potential's cell as it was.", "A label such as N1 counts that element's sites, in the structure's order.", "The formation energy is relative to tetragonal In, fcc Al and N₂ molecules.", "The gap in r²SCAN is typically 20 to 30% too narrow, by our tests."], "values": {"formation_energy_eV_per_atom": -0.826, "energy_above_hull_meV_per_atom": 39, "cohesive_energy_eV_per_atom": 4.72, "band_gap_eV": 1.78, "gap_is_direct": true, "least_direct_gap_eV": 1.78, "density_g_per_cm3": 5.52, "volume_Å3_per_atom": 12.76, "magnetic_order": "none", "dimensions_of_bonding": 3, "is_polar": true, "nearest_neighbours_Å": {"Al–N": 1.88, "In–N": 2.13}, "neighbours": {"In": "4 N (2 at 2.13, 1 at 2.17 and 1 at 2.18 Å) [InN₄ tetrahedron, angles 101 to 114°]", "Al": "4 N (1 at 1.88, 1 at 1.89 and 2 at 1.93 Å) [AlN₄ tetrahedron, angles 107 to 117°]", "N1": "2 Al at 1.93 Å (117° apart) and 2 In at 2.17 and 2.18 Å", "N2": "2 Al at 1.88 and 1.89 Å (120° apart) and 2 In at 2.13 Å"}, "shortest_distances_of_other_pairs_Å": {"In–Al": 3.25, "Al–Al": 3.26, "In–In": 3.29}, "lowest_mixture_of_other_formulas": [{"formula": "AlN", "space_group": "P6_3mc", "share_of_atoms": 0.5, "formation_energy_eV_per_atom": -1.631, "structure_is_from": "the Materials Project"}, {"formula": "InN", "space_group": "P6_3mc", "share_of_atoms": 0.5, "formation_energy_eV_per_atom": -0.1, "structure_is_from": "the Materials Project"}], "energy_above_that_mixture_meV_per_atom": 39}, "measured": ["Measured on Al0.5In0.5N (alloy, wurtzite, P63mc): optical gap 2.56 eV (film, sputtered on sapphire, degenerate n-type 10^20-10^21 cm-3, Burstein-Moss shifted)."], "structure": {"cell": {"a": 3.294, "b": 5.771, "c": 5.372}, "sites": [["In", "2a", 0, 0.176, 0], ["Al", "2b", 0.5, 0.3394, 0.4984], ["N", "2a", 0, 0.1893, 0.5937], ["N", "2b", 0.5, 0.3659, 0.1484]], "relaxed_in": "r²SCAN", "before_relaxation": {"source": "an ordered model of a disordered alloy, made by putting other elements into a structure from the Materials Project or the Crystallography Open Database and relaxing it with the learned potential PET-OMat", "space_group": "Pmc2_1", "cell": {"a": 3.321, "b": 5.819, "c": 5.418}, "sites": [["In", "2a", 0, 0.1742, 0], ["Al", "2b", 0.5, 0.3402, 0.4977], ["N", "2a", 0, 0.1906, 0.5931], ["N", "2b", 0.5, 0.365, 0.1476]]}}, "notes_on_the_results": {"notes": ["Through its 4 N, In shares corners with 4 In (In–N–In 101°) and 8 Al. Through its 4 N, Al shares corners with 8 In and 4 Al (Al–N–Al 117 to 120°).", "Another structure of this formula, one from the Materials Project in space group Pna2_1, lies 26 meV per atom below the crystal. That structure has a formation energy of −0.852 eV per atom and 12.7 Å³ per atom, and is listed with 16 atoms in its primitive cell. On its own mesh of k-points, that structure's gap is 2.0 eV in r²SCAN.", "No moments survive from a start with parallel spins.", "The band gap is direct, at Γ."]}, "run_times": {"relaxation_and_ground_state": ["The learned potential PET-MAD, first guess at the structure, which DFT may not use (8 atoms): 11 s on 4 vCPUs (AMD EPYC).", "r²SCAN single point, 2 runs (8 atoms): 6 s (90 k-points, spin-polarised) and 21 s (400 k-points) on 4 vCPUs.", "r²SCAN relaxation (8 atoms, 90 k-points, 5 steps): 7 s on 4 vCPUs (Intel Xeon 6975P-C).", "r²SCAN single point with band energies, 2 runs (8 atoms, 90 k-points): 4 s (bands at 4 k-points) and 10 s (bands at 135 k-points) on 4 vCPUs (AMD EPYC).", "Together these used 3.9 vCPU-minutes."]}}